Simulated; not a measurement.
{"reaction": "Zn(OiPr)2 + H2O → Zn(OH)(OiPr) + iPrOH", "what": "Exchange of OiPr in diisopropoxozinc with H2O, in the gas", "ligands": {"OiPr": "isopropoxo", "OH": "hydroxo"}, "about": "Each species is calculated as one uncharged molecule in vacuum, in its lowest form found, whatever its form in a real solid, liquid or vapour. Molecules are chosen to fill series, and some have never been made.", "series": ["Exchange of OiPr in M(OiPr)2 with H2O, in the gas", "Exchange of X in ZnX2 with H2O, in the gas", "Exchange of OiPr in Zn(OiPr)2 with a co-reactant, in the gas"], "method": {"program": "The DFT code, in Gaussian basis sets, with all electrons and scalar relativity (X2C).", "structures": "Shapes, conformers and spins were searched with the learned potential OrbMol-v2. The lowest few of each spin were then relaxed in PBE0-D3(BJ), which also gave the harmonic vibrations. That used x2c-TZVPPall on C and H, and the energies' basis on other atoms.", "energies": "Single points on those structures, each with a search for lower electronic states, in x2c-TZVPPall (quadruple zeta from K on) with added diffuse functions, and with no counterpoise correction. Open shells are unrestricted, and so is a singlet where that lowers it. Each species has the spin that is lowest in ωB97M-V, which is the main method. ωB97M(2) is a double hybrid.", "CCSD(T)": "On restricted Hartree–Fock orbitals, in x2c-TZVPPall, plus MP2's change on going to x2c-QZVPPall with added diffuse functions. Hf to Hg instead have cc-pwCVTZ-PP and cc-pwCVQZ-PP, with core potentials. The valence is correlated, with any shells just under it, and the rest is frozen. It isn't extrapolated to a complete basis.", "thermal_terms": "An ideal gas at 1 bar, of rigid rotors with PBE0-D3(BJ)'s unscaled harmonic vibrations. The entropy of modes under about 100 cm⁻¹ is damped by Grimme's formula. Only one conformer counts, so entropies and free energies of floppy molecules are rough. All the methods share these terms, and the spin–orbit shift.", "charges_and_bond_orders": "Intrinsic charges and spin populations come from the DFT code's own form of intrinsic atomic orbitals, and bond orders are Wiberg–Mayer indices in similar orbitals.", "spin_orbit_coupling": "Only degenerate radicals' first-order lowering is counted, from their PBE0 orbitals, or for a free atom from the DFT code's built-in PBE atom."}, "check_against_measurements": "This reaction counts as unchecked, as the check had too few cases like it. On 30 measured exchange enthalpies (nearly all the mean, per ligand, of replacing all of a centre's halides, methyls or hydrides with HF or water), ωB97M-V is off by a mean of 5 kJ/mol (11%), and passes the marks that were set beforehand.", "check_of_the_search": "Of 139 random reactions that were searched again, with 2.5 times the effort and other random starts, 0 of 263 species and 2 of 32 saddles came out over 4 kJ/mol lower. The largest fall in a barrier was 41 kJ/mol (13%). The reaction enthalpies moved by a mean of 0.1 kJ/mol (0.04%). That leaves out 1 whose repeat hadn't ended.", "products_less_reactants": {"enthalpy_at_298_K_kJ_per_mol": {"ωB97M-V": 0.3, "PBE0-D3(BJ)": 1.5, "r²SCAN-D4": 2.6, "ωB97M(2)": 2.3, "CCSD(T)": 7.7}, "agreement": "The 5 values leave its sign open, as at least one is within 4 kJ/mol of zero. They span 7 kJ/mol.", "its_parts_kJ_per_mol": {"ωB97M-V electronic energy": -1.1, "spin–orbit shift": 0.0, "PBE0-D3(BJ) zero-point energy": 4.8, "heating to 298 K": -3.3}, "PBE0-D3(BJ)_entropy_at_298_K_J_per_mol_K": 42, "ωB97M-V_Gibbs_energy_at_1_bar_kJ_per_mol": {"298 K": -12, "500 K": -23, "700 K": -34}, "D3(BJ)_dispersion's_part_of_PBE0's_value_kJ_per_mol": 6.2}, "barrier": {"path": "One step, in the reactant's spin, in which one molecule of the co-reactant binds to the centre, and passes a hydrogen to the leaving ligand's donor atom. No other mechanism was searched, and one may be faster. Any complex of the two reactants isn't calculated here. Where a Lewis acid meets a base such as NH3 or H2O, the barrier from their complex can be higher by 100 kJ/mol or more.", "search": "It's the lowest found in 40 tries with the learned potential OrbMol-v2, refined in PBE0-D3(BJ). Only the potential's own saddle, which lies close by, was followed downhill to both sides.", "check_against_measurements": "This kind of step is unchecked, as the check had no such case. A check on 9 measured activation energies (of β-hydride elimination from alkyls of B, Al and Ga, and of the decay of SiH4, Si2H6 and GeH4) missed its marks, as only 5 gave a saddle in PBE0. With ωB97M-V added for such saddles, 9 of the same cases give one, and ωB97M-V is off by a mean of 10 kJ/mol (6.3%), and most on Si2H6, whose saddle lies under its products. Its changes between like molecules are 83% off, and too few are clear for a verdict.", "notes": ["The saddle lies below the separate reactants, which first bind to each other.", "In enthalpy the saddle lies below the separate products, so parting those takes more than this barrier."], "from_the_separate_reactants_to_the_saddle_without_tunnelling": {"enthalpy_at_298_K_kJ_per_mol": {"ωB97M-V": -23.1, "PBE0-D3(BJ)": -27.0, "r²SCAN-D4": -29.6, "ωB97M(2)": -19.5, "CCSD(T)": -26.4}, "agreement": "The 5 values agree on its sign. They span 10 kJ/mol, or 43% of ωB97M-V's.", "its_parts_kJ_per_mol": {"ωB97M-V electronic energy": -17.3, "spin–orbit shift": 0.0, "PBE0-D3(BJ) zero-point energy": -0.4, "heating to 298 K": -5.4}, "PBE0-D3(BJ)_entropy_at_298_K_J_per_mol_K": -158, "ωB97M-V_Gibbs_energy_at_1_bar_kJ_per_mol": {"298 K": 24, "500 K": 57, "700 K": 89}, "D3(BJ)_dispersion's_part_of_PBE0's_value_kJ_per_mol": -9.1}, "saddle_in_PBE0-D3(BJ)": {"imaginary_wavenumber_cm⁻¹": 899, "breaking": [{"bond": "O–H", "length_Å": 1.208, "order": 0.43}, {"bond": "Zn–O", "length_Å": 1.955, "order": 0.24}], "forming": [{"bond": "O–H", "length_Å": 1.216, "order": 0.42}, {"bond": "Zn–O", "length_Å": 1.981, "order": 0.23}], "moving_hydrogen's_intrinsic_charge_e": 0.36, "centre's_intrinsic_charge_e": 1.46, "atoms_Å": "Zn 0.000 0.000 0.000; C -1.339 -1.957 -2.184; C -0.116 -1.133 -2.549; C -0.501 0.129 -3.302; O 0.668 -0.838 -1.424; H -1.042 -2.860 -1.648; H -2.009 -1.378 -1.537; H -1.908 -2.251 -3.070; H 0.518 -1.741 -3.209; H -1.160 0.751 -2.686; H 0.389 0.712 -3.543; H -1.030 -0.099 -4.230; C -1.498 2.976 0.121; C -2.306 1.845 0.730; C -3.429 1.393 -0.179; O -1.483 0.736 1.040; H -0.678 3.269 0.779; H -1.075 2.665 -0.840; H -2.122 3.853 -0.060; H -2.740 2.193 1.676; H -3.980 0.570 0.277; H -4.124 2.211 -0.377; H -3.030 1.049 -1.136; O 0.709 0.675 1.722; H -0.483 0.869 1.720; H 1.046 0.094 2.403"}}, "rates": {"method": "Transition-state theory for this one path, with no tunnelling or recrossing, for a free precursor molecule in 100 Pa of the co-reactant. It's capped where the step or its reverse would outrun the collisions of hard spheres 5 Å across. Where the two bind by over about 90 kJ/mol, most of the precursor can be held as their complex, and reacts more slowly than this. It's the forward rate alone, in the high-pressure limit, so a small molecule at a reactor's pressure can be far slower, and a surface far faster. The rates aren't checked against measurements, and an error of 10 kJ/mol changes one 8-fold at 300 °C. The methods share their entropies, whose error can be tenfold too, and isn't in the spread.", "200 °C": {"log10_of_the_rate_per_s": {"ωB97M-V": 4.2, "PBE0-D3(BJ)": 4.6, "r²SCAN-D4": 4.9, "ωB97M(2)": 3.8, "CCSD(T)": 4.6}, "spread_across_methods_in_powers_of_ten": 1.1, "in_ωB97M-V": {"set_by": "the saddle", "ΔH_kJ_per_mol": -23, "log10_of_the_prefactor_of_exp(−ΔH/RT)_per_s": 1.7}}, "300 °C": {"log10_of_the_rate_per_s": {"ωB97M-V": 3.8, "PBE0-D3(BJ)": 4.2, "r²SCAN-D4": 4.4, "ωB97M(2)": 3.5, "CCSD(T)": 4.1}, "spread_across_methods_in_powers_of_ten": 0.9, "in_ωB97M-V": {"set_by": "the saddle", "ΔH_kJ_per_mol": -22, "log10_of_the_prefactor_of_exp(−ΔH/RT)_per_s": 1.8}}, "400 °C": {"log10_of_the_rate_per_s": {"ωB97M-V": 3.6, "PBE0-D3(BJ)": 3.9, "r²SCAN-D4": 4.1, "ωB97M(2)": 3.3, "CCSD(T)": 3.8}, "spread_across_methods_in_powers_of_ten": 0.8, "in_ωB97M-V": {"set_by": "the saddle", "ΔH_kJ_per_mol": -22, "log10_of_the_prefactor_of_exp(−ΔH/RT)_per_s": 1.9}}}, "species": [{"species": "Zn(OiPr)2", "name": "diisopropoxozinc", "formula": "C6H14O2Zn", "spin": "singlet", "starts_relaxed": {"by the learned potential": 36, "by DFT, until clearly higher": 3}, "in_PBE0-D3(BJ)": {"bonds_to_the_centre": [{"ligand": "OiPr", "count": 2, "distances_Å": {"Zn–O": 1.759}, "bond_order": 0.48, "relaxed_force_constant_N_per_m": 352, "ligand's_intrinsic_charge_e": -0.7}], "angles_degrees": {"O–Zn–O": [174]}, "centre's_charge_e": {"intrinsic": 1.4, "Bader": 1.21}, "dipole_moment_D": 1.53, "highest_filled_level_eV": -7.41, "orbital_gap_eV": 6.8, "zero_point_energy_kJ_per_mol": 513.1, "entropy_at_298_K_J_per_mol_K": 463, "strongest_harmonic_infrared_bands_[cm⁻¹,km/mol]": [[1010, 136], [1193, 232], [3023, 99], [3103, 161], [3133, 79]], "atoms_Å": "Zn 0.000 0.000 0.000; C 0.075 -2.822 -1.668; C 0.596 -1.517 -2.243; C -0.447 -0.834 -3.109; O 1.068 -0.661 -1.232; H 0.833 -3.289 -1.038; H -0.816 -2.637 -1.056; H -0.205 -3.525 -2.456; H 1.469 -1.743 -2.871; H -1.348 -0.623 -2.521; H -0.061 0.110 -3.497; H -0.743 -1.462 -3.953; C -0.759 3.013 1.053; C -1.665 1.815 1.273; C -2.742 1.727 0.208; O -0.926 0.621 1.361; H 0.017 3.049 1.818; H -0.272 2.945 0.072; H -1.319 3.951 1.080; H -2.156 1.932 2.249; H -3.370 0.850 0.372; H -3.379 2.614 0.205; H -2.286 1.644 -0.786"}}, {"species": "H2O", "name": "water", "formula": "H2O", "smiles": "O", "spin": "singlet"}, {"species": "Zn(OH)(OiPr)", "name": "hydroxo(isopropoxo)zinc", "formula": "C3H8O2Zn", "spin": "singlet", "starts_relaxed": {"by the learned potential": 36, "by DFT, until clearly higher": 3}, "in_PBE0-D3(BJ)": {"bonds_to_the_centre": [{"ligand": "OH", "count": 1, "distances_Å": {"Zn–O": 1.756}, "bond_order": 0.51, "relaxed_force_constant_N_per_m": 372, "ligand's_intrinsic_charge_e": -0.71}, {"ligand": "OiPr", "count": 1, "distances_Å": {"Zn–O": 1.757}, "bond_order": 0.48, "relaxed_force_constant_N_per_m": 356, "ligand's_intrinsic_charge_e": -0.7}], "angles_degrees": {"O–Zn–O": [174]}, "centre's_charge_e": {"intrinsic": 1.41, "Bader": 1.21}, "dipole_moment_D": 1.73, "highest_filled_level_eV": -7.53, "orbital_gap_eV": 6.57, "zero_point_energy_kJ_per_mol": 290.6, "entropy_at_298_K_J_per_mol_K": 390, "strongest_harmonic_infrared_bands_[cm⁻¹,km/mol]": [[734, 110], [1011, 63], [1196, 113], [3104, 72], [3924, 60]], "atoms_Å": "Zn 0.000 0.000 0.000; O 0.677 1.576 0.377; H 1.065 2.032 -0.369; C 0.323 -2.983 1.242; C -0.196 -2.765 -0.167; C 0.903 -2.934 -1.199; O -0.835 -1.517 -0.296; H -0.478 -2.841 1.970; H 0.733 -3.987 1.370; H 1.124 -2.267 1.467; H -0.973 -3.515 -0.367; H 1.334 -3.938 -1.166; H 0.514 -2.757 -2.203; H 1.713 -2.219 -1.012"}}, {"species": "iPrOH", "name": "isopropanol", "formula": "C3H8O", "smiles": "CC(C)O", "spin": "singlet"}], "run_times": ["search over shapes, conformers and spins, with the learned potential OrbMol-v2, 4 runs (3 to 23 atoms): 13 to 160 s each on 4 vCPUs (AMD EPYC, Intel Xeon).", "PBE0-D3(BJ) relaxations and vibrations, in the DFT code, 2 runs (14 to 23 atoms): 140 to 358 s each on 8 vCPUs (AMD EPYC).", "single points in four functionals, with PBE0's charges and bond orders, in the DFT code, 2 runs (14 to 23 atoms): 68 to 170 s each on 8 vCPUs (AMD EPYC).", "PBE0-D3(BJ) relaxations and vibrations, in the DFT code, 2 runs (3 to 12 atoms): 7 to 21 s each on 4 vCPUs (AMD EPYC).", "single points in four functionals, with PBE0's charges and bond orders, in the DFT code, 2 runs (3 to 12 atoms): 13 to 40 s each on 4 vCPUs (AMD EPYC).", "CCSD(T) in a triple-zeta basis, and MP2 in a quadruple-zeta one, in the DFT code, 2 runs (23 to 26 atoms): 34 to 41 s each on one H200.", "CCSD(T) in a triple-zeta basis, and MP2 in a quadruple-zeta one, in the DFT code (3 atoms): 3 s on 4 vCPUs (AMD EPYC).", "CCSD(T) in a triple-zeta basis, and MP2 in a quadruple-zeta one, in the DFT code (14 atoms): 122 s on 16 vCPUs (AMD EPYC).", "CCSD(T) in a triple-zeta basis, and MP2 in a quadruple-zeta one, in the DFT code (12 atoms): 17 s on 8 vCPUs (AMD EPYC).", "search for the saddle point, with the learned potential OrbMol-v2 (26 atoms): 492 s on 4 vCPUs (AMD EPYC).", "PBE0-D3(BJ) saddle search and vibrations, in the DFT code (26 atoms): 163 s on 16 vCPUs (AMD EPYC).", "single points in four functionals, with PBE0's charges and bond orders, in the DFT code (26 atoms): 146 s on 16 vCPUs (AMD EPYC)."]}